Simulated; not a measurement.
{"formula": "CrHfF6", "space_group": "I4/mmm", "property": "magnetic ground state among collinear orders", "method": {"name": "r²SCAN+U (U = 1 eV on Cr)", "program": "dft", "known_error": "On oxides and halides with a U in our tests, it told rightly whether a magnet has a net moment or is an antiferromagnet in 158 of 184, missed measured ordered moments by 0.3 μB on average, and gave an order to 10 of 11 that really have none. Its competing phases and elements may have used any of our builds. Put on one zero, their energies agreed within 0.13 meV per atom in nine of ten, but about one magnetic run in fifty ended in another state."}, "notes": ["The moments are spins alone, and a site's is that within a sphere whose radius is about 0.4 of its atom's shortest bond.", "The values with spin–orbit coupling rest on a further run, with no atom moved and the spins started along c. All the others leave it out.", "In our tests on five chlorides and bromides, the gap in r²SCAN with a U was up to 1.5 eV too narrow. We have tested no fluoride, whose gap may be several eV too narrow.", "With a U, an order of the d orbitals can distort a crystal far more than it really does."], "caution": "Some of these results are doubtful; see the notes after them.", "values": {"magnetic_order": "antiferromagnetic", "kind_of_order_is_decided_in_this_method": true, "net_moment_μB_per_formula_unit": 0.0, "site_moments_μB": {"Cr": [3.17, -3.17]}, "with_spin_orbit": {"sizes_of_spin_moments_μB": {"Cr": 3.17}}, "without_it_on_the_same_k_points": {"sizes_of_spin_moments_μB": {"Cr": 3.17}}, "list_of_orders": [{"order": "the ground state's order (spins opposed in all of the Cr–Cr pairs at 5.68 Å and half at 5.87 Å)", "energy_meV_per_magnetic_atom": -0.8}, {"order": "spins opposed in half of the Cr–Cr pairs at 5.68 Å and half at 5.87 Å", "energy_meV_per_magnetic_atom": -0.7}, {"order": "spins opposed in none of the Cr–Cr pairs at 5.68 Å and all at 5.87 Å", "energy_meV_per_magnetic_atom": -0.4}, {"order": "parallel spins", "energy_meV_per_magnetic_atom": 0}]}, "structure": {"cell": {"a": 5.682, "c": 8.569}, "sites": [["Cr", "2a", 0, 0, 0], ["Hf", "2b", 0, 0, 0.5], ["F", "4e", 0, 0, 0.2693], ["F", "8h", 0.2495, 0.2495, 0]], "relaxed_in": "r²SCAN+U (U = 1 eV on Cr)", "starting_structure": "a guess, made by putting other elements into another crystal's structure, and relaxing or resizing it with learned potentials"}, "ground_state": {"method": "r²SCAN+U", "program": "dft", "energy_above_hull_meV_per_atom": 34}, "notes_on_the_results": {"notes": ["By their coarse meshes of k-points, the list's energies can be several meV off.", "The lowest orders that were compared lie within 1 meV per magnetic atom of each other, so in this method the crystal would order only below about 10 K, if at all, unless other pairs of spins couple more strongly.", "The crystal's relaxation began in space group Fm-3m with 8 atoms in the primitive cell, and didn't keep that symmetry.", "The lowest calculated mixture of competing phases rests on the fitted energy of Cr, with which that metal's compounds are usually off by 0.1 eV for each of its atoms, and seldom by over 0.3. Alloys and other metal-rich compounds of Cr are left out in r²SCAN+U, and one of them might lower the mixture.", "Spins are opposed in all of the Cr–Cr pairs at 5.68 Å and in half at 5.87 Å. The spins form alternating (1 −1 0) layers, 4.0 Å apart. In the usual cubic axes of the undistorted crystal, they are (100) layers.", "This is the lowest state found from four collinear starts. The list's distances and energies, per Cr, are from rougher runs with fewer k-points, on the structure relaxed from parallel spins. With the full k-points, and relaxed only where that promised a gain, this state lies 0.8 meV per Cr below parallel spins. Relaxing this order promised next to no gain, so its structure is the one to which the parallel start relaxed.", "The electrons with a U may settle in several states, and this is the lowest that a search found in this cell. The orbitals with a U have less symmetry than the starting structure, and the atoms were free to follow. A run that starts from free atoms' orbitals, with high parallel spins, ends instead in a metal. That lies 36 meV per atom above the lowest state that a search of the orbitals finds, with both on a starting guess that a learned potential had relaxed and DFT hadn't."]}}